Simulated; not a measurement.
{"formula": "LiYb2F7", "space_group": "Cmm2", "property": "band gap", "method": {"name": "HSE06, without phonons or spin–orbit coupling", "program": "dft", "known_error": "We have no test on such magnets, and in our tests on 44 magnetic insulators of 3d metals HSE06 missed the measured gap by 0.7 eV on average."}, "notes": ["Whether the gap is direct is judged in the zone of the magnetic cell, which is twice as large as the crystal's primitive cell and folds its bands.", "Spin–orbit coupling, which is left out, splits a partly filled f shell, and may change this gap markedly.", "The remaining notes are on the crystal's structure and ground state.", "r²SCAN binds trivalent Yb too weakly, by about 0.6 eV for each Yb atom beyond its usual error, and divalent YbCl₂ by 0.4, in our tests against measurement. It also puts Yb's filled 4f levels too high, which narrows the gap of a compound of divalent Yb or closes it.", "r²SCAN can choose the wrong magnetic order, or give one to a crystal that really has none."], "values": {"band_gap_eV": 6.56, "gap_type": "indirect", "least_direct_gap_eV": 6.67, "band_gap_with_spin_orbit_eV": null}, "structure": {"cell": {"a": 6.866, "b": 10.896, "c": 4.281}, "sites": [["Li", "2a", 0, 0, 0], ["Yb", "4e", 0, 0.3068, 0.0047], ["F", "2b", 0, 0.5, 0.0429], ["F", "4e", 0, 0.2976, 0.5052], ["F", "8f", 0.1858, 0.139, 0.9993]], "relaxed_in": "r²SCAN", "starting_structure": "a guess, made by putting other elements into another crystal's structure, and relaxing or resizing it with learned potentials"}, "ground_state": {"method": "r²SCAN", "program": "dft", "energy_above_hull_meV_per_atom": 70, "band_gap_eV": 1.01, "band_gap_with_spin_orbit_eV": 0.83, "magnetic_order": "antiferromagnetic"}, "notes_on_the_results": {"notes": ["HSE06 with spin–orbit coupling isn't set up here for magnets. The change that the coupling makes in r²SCAN would leave a gap of 6.38 eV, but what it does to this partly filled shell there needn't hold in HSE06."]}, "run_times": {"this_property": ["HSE06 single point with band energies, with its SCF unconverged (20 atoms, 30 k-points, bands at 6 k-points, spin-polarised): 4.9 min on 16 vCPUs (Intel Xeon).", "HSE06 single point with band energies (20 atoms, 30 k-points, bands at 6 k-points, spin-polarised): 29 min on 16 vCPUs (Intel Xeon).", "Together these used 9.1 vCPU-hours."]}}